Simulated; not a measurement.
{"formula": "AuGaSb", "space_group": "P-1", "property": "Bader charges", "method": {"name": "r²SCAN, with Bader's analysis of the density", "program": "our DFT code", "known_error": "In our tests on over 100 crystals, our DFT code's and VASP's mean charges of an element differed by 0.01 e in the median, and by about 0.3 e at most, in perchlorates, where our DFT code's match a calculation with all the electrons."}, "notes": ["A Bader charge is not an oxidation state: in a salt it's usually smaller, and in an alloy it also counts how the atoms share the space.", "Our own script averages the atoms' charges, and gives any maximum of the density on a bond between two like atoms of a non-metal or metalloid to those atoms.", "Electrons between the atoms, as in an electride, count as an atom's unless the density has a maximum there.", "The values leave out spin–orbit coupling."], "caution": "The crystal's structure or ground state is in some doubt; see the notes after the results.", "values": {"mean_charges_e": {"Au": -0.71, "Ga": 0.48, "Sb": 0.23}, "mean_basin_volumes_Å3": {"Au": 23.9, "Ga": 17.9, "Sb": 26.2}}, "structure": {"cell": {"a": 4.056, "b": 5.251, "c": 6.584, "alpha": 85.39, "beta": 76.92, "gamma": 89.44}, "sites": [["Au", "2i", 0.171, 0.4777, 0.2879], ["Ga", "2i", 0.3867, 0.774, 0.5427], ["Sb", "2i", 0.2715, 0.2108, 0.9419]], "relaxed_in": "r²SCAN", "starting_structure": "a calculated one from the Alexandria database"}, "ground_state": {"method": "r²SCAN", "program": "our DFT code", "energy_above_hull_meV_per_atom": 121, "magnetic_order": "none"}, "notes_on_the_results": {"notes": ["The remaining notes are on the crystal's structure and ground state.", "Another structure of this formula, one built by analogy with a form of AuTlSb, in space group Pna2_1, lies 27 meV per atom below the crystal."]}, "run_times": {"this_property": ["Our DFT code, r²SCAN single point with Bader charges (6 atoms, 650 k-points): 29 s on 16 vCPUs (Intel Xeon)."]}}